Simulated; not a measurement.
{"formula": "Zr(SeO3)2", "space_group": "P2_1/c", "property": "spin–orbit splittings at the band edges", "method": {"name": "r²SCAN with spin–orbit coupling", "program": "dft", "known_error": "In our tests on 11 semiconductors with no atom heavier than tellurium, r²SCAN's split-off energies were typically 5% under the measured ones (in Carrier and Wei, arXiv:cond-mat/0403409), while its gaps are usually too narrow, and its spin splittings have had only one test against measurement (Sakano et al., arXiv:1205.3005)."}, "notes": ["The bands, and so the gap, were made self-consistent with spin–orbit coupling, with no atom moved.", "The crystal has an inversion, which with time reversal keeps every level twofold, so no band's spins are split.", "Coordinates of k are in the reciprocal axes of the conventional cell.", "The remaining notes are on the crystal's structure and ground state.", "The gap in r²SCAN is typically 20 to 30% too narrow, by our tests."], "values": {"r²SCAN_gap_without_the_coupling_eV": 4.33, "r²SCAN_gap_with_the_coupling_eV": 4.31, "valence_top_at": "Γ", "conduction_bottom_at": "zone-boundary point k = (0.5, 0.5, −0.5)", "valence_spin_splitting_meV": 0, "valence_spin_splitting_coefficient_α_eV_Å": 0, "conduction_spin_splitting_meV": 0, "conduction_spin_splitting_coefficient_α_eV_Å": 0}, "structure": {"cell": {"a": 5.002, "b": 8.705, "c": 7.029, "beta": 110.5}, "sites": [["Zr", "2a", 0, 0, 0], ["Se", "4e", 0.349, 0.1318, 0.662], ["O", "4e", 0.108, 0.0411, 0.7421], ["O", "4e", 0.2375, 0.1832, 0.156], ["O", "4e", 0.3604, 0.641, 0.6215]], "relaxed_in": "r²SCAN", "starting_structure": "a guess, made by putting other elements into another crystal's structure, and relaxing or resizing it with learned potentials"}, "ground_state": {"method": "r²SCAN", "program": "dft", "energy_above_hull_meV_per_atom": 0, "magnetic_order": "none"}, "notes_on_the_results": {"notes": ["Without the coupling, the valence edge at Γ has three levels within 284 meV. With it, the second pair of levels there lies 204 meV lower than the first, and the third 284 meV lower. The closest fit to one threefold level has a split-off energy of under 1 meV. That doesn't count as a value, since unrelated levels can fit so small an energy by chance.", "Without the coupling, the conduction edge isn't a threefold level that lies clear of the other bands, so it gets no split-off energy."]}, "run_times": {"this_property": ["r²SCAN+SOC single point with band energies (18 atoms, 40 k-points, with a search for the band edges over many further k-points): 20 s on 16 vCPUs (AMD EPYC)."]}}